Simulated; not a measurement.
{"formula": "Y2CuGe4O12", "space_group": "P-1", "property": "magnetic ground state among collinear orders", "method": {"name": "r²SCAN", "program": "dft", "known_error": "On insulators without a U in our tests, it told rightly whether a magnet has a net moment or is an antiferromagnet in 124 of 135, missed measured ordered moments by 0.4 μB on average, and gave an order to 9 of 22 that really have none. Its competing phases and elements may have used one too. Put on one zero, their energies agreed within 0.13 meV per atom in nine of ten, but about one magnetic run in fifty ended in another state."}, "notes": ["The moments are spins alone, and a site's is that within a sphere whose radius is about 0.4 of its atom's shortest bond.", "A label such as O3 counts that element's sites, in the structure's order."], "caution": "Some of these results are doubtful; see the notes after them.", "values": {"magnetic_order": "ferromagnetic", "kind_of_order_is_decided_in_this_method": false, "net_moment_μB_per_formula_unit": 1.0, "magnetisation_T": 0.046, "site_moments_μB": {"Cu": 0.71, "O3": 0.06, "O4": 0.06}, "list_of_orders": [{"order": "spins opposed in none of the Cu–Cu pairs at 4.92 Å, all at 7.21 Å and none at 7.93 Å", "energy_meV_per_magnetic_atom": -0.3}, {"order": "spins opposed in none of the Cu–Cu pairs at 4.92 Å, all at 7.21 Å and all at 7.93 Å", "energy_meV_per_magnetic_atom": -0.3}, {"order": "spins opposed in all of the Cu–Cu pairs at 4.92 Å, none at 7.21 Å and none at 7.93 Å", "energy_meV_per_magnetic_atom": -0.3}, {"order": "spins opposed in all of the Cu–Cu pairs at 4.92 Å, none at 7.21 Å and all at 7.93 Å", "energy_meV_per_magnetic_atom": -0.2}, {"order": "parallel spins", "energy_meV_per_magnetic_atom": 0}]}, "structure": {"cell": {"a": 4.921, "b": 7.207, "c": 7.931, "alpha": 66.37, "beta": 87.04, "gamma": 77.26}, "sites": [["Y", "2i", 0.0462, 0.7693, 0.4522], ["Cu", "1a", 0, 0, 0], ["Ge", "2i", 0.4201, 0.3829, 0.7954], ["Ge", "2i", 0.4597, 0.1673, 0.2221], ["O", "2i", 0.2168, 0.4232, 0.6074], ["O", "2i", 0.2272, 0.0656, 0.388], ["O", "2i", 0.2532, 0.7743, 0.1916], ["O", "2i", 0.2483, 0.0067, 0.7982], ["O", "2i", 0.2654, 0.3049, 0.0102], ["O", "2i", 0.4163, 0.6551, 0.7142]], "relaxed_in": "r²SCAN", "starting_structure": "a calculated one from the Open Quantum Materials Database"}, "ground_state": {"method": "r²SCAN", "program": "dft", "energy_above_hull_meV_per_atom": 25}, "notes_on_the_results": {"notes": ["By their coarse meshes of k-points, the list's energies can be several meV off.", "The lowest orders that were compared lie within 1 meV per magnetic atom of each other, so in this method the crystal would order only below about 10 K, if at all, unless other pairs of spins couple more strongly.", "The magnetic order is undecided, since the lowest states are too close to rank with confidence. One of them has opposed spins and no net moment, and the values are for another.", "No state is clearly lower than this one, of those found from nine collinear starts. The list's distances and energies, per Cu, are from rougher runs with fewer k-points, on the structure relaxed from parallel spins. With the full k-points, and relaxed only where that promised a gain, the best other state lies 0.2 meV per Cu lower. That is so slight that parallel spins are shown by convention. The gap depends on the order: in r²SCAN and on the same k-points, another state, with opposed spins and no net moment, has a gap that is 0.08 eV wider. The list leaves out further states, from −0.2 up.", "Without a U, the gap in r²SCAN of a compound with moments on an open d shell can be several times too narrow."]}}